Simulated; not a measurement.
{"formula": "C17H11N3", "space_group": "P-1", "property": "band gap", "method": {"name": "HSE06, without phonons or spin–orbit coupling, but for the values that name the coupling", "program": "dft", "known_error": ""}, "notes": ["HSE06's band edges were sought on its k-mesh, at points where the ground state's bands lie at or near their edges, and where its own levels pointed to a narrower gap. So a place that symmetry doesn't fix is usually taken from those bands, and is only rough.", "Coordinates of k are in the reciprocal axes of the conventional cell."], "structure": {"cell": {"a": 6.953, "b": 8.527, "c": 11.659, "alpha": 78.81, "beta": 75.42, "gamma": 64.58}, "sites": [["C", "2i", 0.0139, 0.2758, 0.253], ["C", "2i", 0.0026, 0.3007, 0.4573], ["C", "2i", 0.1103, 0.292, 0.3394], ["C", "2i", 0.1381, 0.8799, 0.21], ["C", "2i", 0.1732, 0.1538, 0.0711], ["C", "2i", 0.1804, 0.7057, 0.2059], ["C", "2i", 0.1863, 0.9728, 0.1033], ["C", "2i", 0.2032, 0.7019, 0.5104], ["C", "2i", 0.1929, 0.727, 0.7149], ["C", "2i", 0.2557, 0.1676, 0.9415], ["C", "2i", 0.2665, 0.6321, 0.0982], ["C", "2i", 0.2702, 0.3077, 0.8628], ["C", "2i", 0.276, 0.8848, 0.9993], ["C", "2i", 0.2996, 0.7158, 0.597], ["C", "2i", 0.3166, 0.0073, 0.8982], ["C", "2i", 0.3464, 0.278, 0.7432], ["C", "2i", 0.408, 0.1123, 0.7096], ["H", "2i", 0.0794, 0.3111, 0.5243], ["H", "2i", 0.0689, 0.9393, 0.293], ["H", "2i", 0.1436, 0.6261, 0.2856], ["H", "2i", 0.2218, 0.4342, 0.8929], ["H", "2i", 0.2713, 0.2923, 0.3125], ["H", "2i", 0.2882, 0.6924, 0.4188], ["H", "2i", 0.2683, 0.7364, 0.7827], ["H", "2i", 0.2963, 0.4971, 0.0948], ["H", "2i", 0.3584, 0.3827, 0.6762], ["H", "2i", 0.4604, 0.7169, 0.5729], ["H", "2i", 0.4728, 0.0874, 0.6167], ["N", "2i", 0.1145, 0.28, 0.1333], ["N", "2i", 0.3157, 0.7196, 0.9942], ["N", "2i", 0.3947, 0.9756, 0.7851]], "relaxed_in": "r²SCAN+rVV10", "starting_structure": "a measured one from the Crystallography Open Database"}, "values": {"band_gap_eV": 2.99, "gap_type": "indirect", "valence_top_at": "zone-boundary point k = (0.5, 0.5, 0.5)", "conduction_bottom_at": "zone-boundary point k = (0, 0.5, 0.5)", "least_direct_gap_eV": 3.04, "least_direct_gap_at": "near k = (0.07, 0.5, 0.46)", "band_gap_with_spin_orbit_eV": 2.99}, "ground_state": {"method": "r²SCAN+rVV10", "program": "dft", "energy_above_hull_meV_per_atom": 233, "band_gap_eV": 2.12, "magnetic_order": "none"}, "notes_on_the_results": {"notes": ["Spin–orbit coupling doesn't change the gap in r²SCAN on this structure, and so is taken not to change HSE06's.", "The remaining notes are on the crystal's structure and ground state.", "Its volume ends 7% smaller than in the measured structure from which it began. The calculation leaves out thermal and zero-point expansion."]}, "run_times": {"this_property": ["HSE06 single point with band energies (62 atoms, 18 k-points, bands at 7 k-points): 36 s on 32 vCPUs (Intel Xeon).", "r²SCAN single point, 2 runs (62 atoms): 12 s (18 k-points) and 17 s (80 k-points) on 16 vCPUs.", "r²SCAN single point with band energies, 3 runs (62 atoms, 18 k-points): from 6 s (bands at 14 k-points) to 16 s (bands at 53 k-points) on 16 vCPUs, summing to 32 s.", "r²SCAN+SOC single point with band energies (62 atoms, 18 k-points, with a search for the band edges over many further k-points): 27 s on 16 vCPUs (AMD EPYC).", "Together these used 43 vCPU-minutes.", "Of these, the runs added for a study of the band edges with spin–orbit coupling (methods run: r²SCAN, r²SCAN+SOC) used 23 vCPU-minutes.", "A calculation may also rest on runs that weren't added for it."]}}